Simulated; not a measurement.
{"formula": "AgInO2", "space_group": "R-3m", "property": "core-level binding energy in X-ray photoemission", "of": {"line": "O 1s"}, "method": {"name": "HSE06 without the valence electrons' spin–orbit coupling, with a core electron taken out of one atom in a supercell of 64 atoms, and the valence electrons relaxed (ΔSCF)", "program": "dft", "known_error": "In our tests without moments, this calculation in HSE06 missed 25 measured lines of B to Ti by 0.45 eV on average, mostly on the low side."}, "notes": ["The hole leaves the supercell charged. The DFT code adds 0.41 eV for its periodic images, with the electrons' permittivity of 4.9 to 5.2 that it gives in r²SCAN.", "Counted from the valence band's top, an energy tells as much of that top as of the atom's charge, and a spectrum that is counted from the Fermi level would lie higher.", "The energies are the calculation's own, with no measured line to set their scale. In the supercell, the DFT code's search for a lower state of the electrons was off. Satellites, vibrations and surfaces are left out.", "The remaining notes are on the crystal's structure and ground state.", "r²SCAN puts Cu's and Ag's filled d levels too high, so such a compound's gap is typically 0.8 to 1.5 eV too narrow, and can close."], "structure": {"cell": {"a": 3.284, "c": 18.951}, "sites": [["Ag", "3a", 0, 0, 0], ["In", "3b", 0, 0, 0.5], ["O", "6c", 0, 0, 0.11]], "relaxed_in": "r²SCAN", "starting_structure": "a measured one from the Crystallography Open Database"}, "values": {"binding_energy_from_the_valence_band_top_eV": 527.52, "counted_from": "the valence band's top"}, "ground_state": {"method": "r²SCAN", "program": "dft", "energy_above_hull_meV_per_atom": 0, "magnetic_order": "none"}, "notes_on_the_results": {"notes": ["The same calculation in plain r²SCAN gives 528.86 eV. Part of that difference is the core's own, and alike in all of the element's crystals."]}, "run_times": {"this_property": ["HSE06 single point (4 atoms, 432 k-points): 11 s on 16 vCPUs (AMD EPYC).", "r²SCAN DFPT permittivity and Born charges with their ground state (4 atoms, 578 k-points, further k-points of its own for the field's response): 30 s on 4 vCPUs (AMD EPYC).", "pydefect, image-charge correction: 2 s on 4 vCPUs (AMD EPYC).", "HSE06 ΔSCF core-level binding energy from a ground state and a spin-polarised core-hole run (64 atoms, 3×3×3 k-mesh): 32 min on 32 vCPUs (AMD EPYC).", "r²SCAN single point (4 atoms, 432 k-points): 3 s on 4 vCPUs (AMD EPYC).", "r²SCAN ΔSCF core-level binding energy from a ground state and a spin-polarised core-hole run (64 atoms, 3×3×3 k-mesh): 2.3 min on 16 vCPUs (AMD EPYC).", "Together these used 18 vCPU-hours."]}}